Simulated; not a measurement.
{"formula": "Y6Co2Ga", "space_group": "Immm", "property": "magnetic ground state among collinear orders", "method": {"name": "r²SCAN", "program": "dft", "known_error": "On metals of V to Ni other than oxides and halides in our tests, it told rightly whether a magnet has a net moment or is an antiferromagnet in 82 of 96, made strong magnets' net moments 14% too large on average, and gave moments to 13 of 22 that have no magnetic order. Its competing phases and elements may have used one too. Put on one zero, their energies agreed within 0.13 meV per atom in nine of ten, but about one magnetic run in fifty ended in another state."}, "notes": ["The moments are spins alone, and a site's is that within a sphere whose radius is about 0.4 of its atom's shortest bond.", "A label such as Y1 counts that element's sites, in the structure's order.", "r²SCAN puts the magnetic metals Cr, Fe and Co too low in energy beside many of their compounds, so one that has been made can seem unstable, most of all where that element is among its competing phases.", "r²SCAN can give a metal moments that are too large, or that the real one lacks, and can choose the wrong order."], "caution": "Some of these results are doubtful; see the notes after them.", "values": {"magnetic_order": "antiferromagnetic", "kind_of_order_is_decided_in_this_method": false, "net_moment_μB_per_formula_unit": 0.0, "site_moments_μB": {"Y1": [0.12, -0.12], "Y2": [0.1, -0.1], "Y3": [0.04, -0.04], "Co1": [1.09, -1.09], "Co2": [1.16, -1.16], "Ga2": [0.05, -0.05]}, "list_of_orders": [{"order": "the ground state's order (spins opposed in none of the Co1–Co2 pairs at 4.02 Å, all at 6.08 Å and none at 6.12 Å)", "energy_meV_per_magnetic_atom": -2.3}, {"order": "parallel spins on Co1 and Co2", "energy_meV_per_magnetic_atom": 0}, {"order": "spins opposed in none of the Co1–Co2 pairs at 4.02 Å, half at 6.08 Å and none at 6.12 Å", "energy_meV_per_magnetic_atom": 1.6}, {"order": "spins opposed in all of the Co1–Co2 pairs at 4.02 Å, all at 6.08 Å and all at 6.12 Å", "energy_meV_per_magnetic_atom": 14.6}]}, "structure": {"cell": {"a": 9.421, "b": 9.618, "c": 9.881}, "sites": [["Y", "8l", 0, 0.2955, 0.2276], ["Y", "8m", 0.2021, 0, 0.1803], ["Y", "8n", 0.2847, 0.3173, 0], ["Co", "4g", 0, 0.1174, 0], ["Co", "4i", 0, 0, 0.3907], ["Ga", "2b", 0, 0.5, 0.5], ["Ga", "2d", 0.5, 0, 0.5]], "relaxed_in": "r²SCAN", "starting_structure": "a calculated one from the Materials Project"}, "ground_state": {"method": "r²SCAN", "program": "dft", "energy_above_hull_meV_per_atom": 19}, "notes_on_the_results": {"notes": ["By their coarse meshes of k-points, the list's energies can be several meV off.", "The magnetic order is undecided, since the lowest states are too close to rank with confidence. One of them has a net moment of 0.4 μB per formula unit, and the values are for another. Spins are parallel out to 4.02 Å, and opposed in all of the Co1–Co2 pairs at 6.07 Å and in none at 6.13 Å. The spins form alternating (100) layers, 4.7 Å apart.", "This is the lowest state found from 18 collinear starts. The list's distances and energies, per Co, are from rougher runs with fewer k-points, on the structure relaxed from parallel spins. With the two compared states relaxed and with the full k-points, this state lies 2.1 meV per Co below the state whose large Co spins are parallel. The list leaves out further states, from +16.8 up."]}}